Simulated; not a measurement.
{"material": "amorphous SiO₂/largely crystalline HfO₂ with an oxide layer of 50% Ba and 50% P", "family": "dipole layers between amorphous silica and largely crystalline hafnia", "design": {"dopant": "P", "codopant": "Ba", "share": 50}, "added_cations_1e14_per_cm2": {"Ba": 3.63, "P": 3.63}, "method": "Learned potentials made this structure. NEP89 quenched the two films, and PET-MAD relaxed them, and then, with every mass set to 25 u, melted the middle of the stack at 5000 K, held it at 3200 K for 4.5 ps, cooled it to 1400 K in 9 ps and then to 100 K, and relaxed it. r²SCAN at 500 eV (PAW, Γ point, dipole correction) then relaxed it for up to 12 steps, towards 0.12 eV/Å. Atoms tagged 0 stayed where the potentials put them, and those tagged 2 moved as one body. The undoped stacks' and crystalline oxides' values were calculated beforehand in the DFT code, with the same PAW files. A threshold shift is the vacuum step of a blank, which is the same stack with a layer of HfO₂, less this stack's. In trials with P alone, no chain of bonds joined the silica to the hafnia in 3 of 16 cells. The shift of such a cell is that of two separate faces with the oxide between them, and not of a bonded gate stack.", "check_against_measurements": "This method missed its check: for six elements, differences between mean shifts were 0.32 V off, where 0.25 was allowed and predicting no change gives 0.44. That supports a large change's direction, and not its size. The other quantities are unchecked. No measured shift was compared for Ba. No measured shift was compared for P.", "limits": "There is no silicon channel, gate metal or fixed charge, and the layer was put at the interface by hand. The potentials have no explicit long-range electrostatics. PET-MAD's energies favour large dipoles more than r²SCAN's do, so it probably exaggerates differences between layers. The slab's free faces can set its gap. The melt's height is fixed by an assumed volume for each oxide, which the added thickness mostly repeats.", "note": "This is one small glass. Its step scatters from glass to glass by 0.6 to 1.2 V, depending on the layer, so only the mean of many is a prediction. A state's shares are as the DFT code divides it among the atoms, and another division would give other shares.", "zero_of_the_shifts": "The blank only adds HfO₂ to HfO₂, which should shift nothing, yet its vacuum step lies 0.26 ± 0.05 V from that of the stack with no layer, for an unknown cause. So the zero of these shifts is unsure by about that much, and those from the blank were mostly more negative than the measured ones.", "threshold_shift_of_all_cells_V": {"mean": -0.84, "standard_error": 0.082, "cells": 128, "mean_from_the_stack_with_no_layer": -0.575}, "r2SCAN": {"vacuum_step_hafnia_less_silica_eV": 0.747, "slab_gap_eV": 3.114, "highest_filled_state_shares": {"O": 0.95, "Si": 0.0, "Hf": 0.05, "P": 0.0, "Ba": 0.0}, "lowest_empty_state_shares": {"O": 0.68, "Si": 0.31, "Hf": 0.0, "P": 0.0, "Ba": 0.01}, "threshold_shift_V": -1.723, "largest_force_left_eV_per_angstrom": 0.091, "dopants": {"Ba": {"effective_coordination_number": 6.17, "oxygen_bond_angstrom": 2.765, "share_of_its_oxygens_on_Si": 0.09, "share_of_its_oxygens_on_Hf": 0.65}, "P": {"effective_coordination_number": 3.95, "oxygen_bond_angstrom": 1.543, "share_of_its_oxygens_on_Si": 0.0, "share_of_its_oxygens_on_Hf": 0.62}}, "Si_O_Si_bridges": 48, "oxygens_on_one_Si": 0, "O_O_bonds": 0}, "structure_from_the_learned_potentials": {"cell_angstrom": [10.5, 10.5, 30.0], "elements": "O O O O O O Si O Si Si Si O O O O O Si Si Si O O O O O O Si Si Si O O O Si O O O O Si O O O O Si O O O O Si Si O O Si Si O O Si O O O O O Si Si Si Si O O O Si O O O Si O O Hf O O Hf O Hf O O O Hf O Hf O O O O Hf O Hf Hf Hf Hf O O O O O O Hf O O O Hf O Hf O O O O Hf O O Hf Hf O O O Hf O O Hf O Hf O O O Hf Hf O O O Hf Hf O O O O Hf O O O P O O P Ba O Ba O O P P O Ba O O Ba O O O O O", "tags": "1011100110110100010100100110001000010111100100001000111100111110010101012111221222212211122121112112112221111211222212122112211221112212211122211111111111111111111111", "positions_angstrom": [[7.781, 2.636, 9.709], [5.072, 6.774, 6.383], [5.907, 5.674, 9.596], [8.184, 4.296, 11.713], [0.957, 8.327, 11.87], [7.881, 7.636, 6.046], [1.552, 8.604, 6.388], [5.724, 8.258, 10.485], [4.322, 5.313, 9.597], [4.148, 9.952, 6.22], [8.052, 0.026, 11.6], [3.699, 6.428, 10.595], [2.979, 3.093, 6.29], [3.596, 2.158, 12.349], [3.766, 5.393, 8.113], [9.77, 1.144, 8.477], [4.413, 2.364, 6.521], [5.438, 8.836, 11.96], [8.202, 1.289, 8.881], [3.987, 3.866, 10.264], [1.189, 4.68, 7.872], [5.832, 3.13, 6.213], [1.759, 0.292, 12.011], [2.469, 7.542, 7.252], [9.342, 5.638, 5.324], [0.966, 6.777, 11.505], [3.318, 0.646, 11.757], [9.357, 4.074, 5.771], [6.7, 7.83, 8.237], [0.802, 9.751, 7.252], [1.086, 6.516, 9.896], [0.252, 5.694, 8.733], [4.373, 0.968, 5.673], [9.897, 6.681, 7.732], [2.63, 5.498, 5.79], [7.991, 6.784, 10.494], [3.447, 0.871, 8.674], [7.964, 1.58, 12.074], [0.64, 9.863, 9.825], [5.948, 3.001, 11.736], [10.081, 6.033, 11.984], [7.42, 2.819, 6.493], [1.883, 1.278, 8.491], [4.272, 4.828, 12.658], [0.444, 3.66, 5.683], [4.423, 2.023, 8.11], [1.805, 4.212, 6.415], [0.62, 0.262, 8.491], [6.891, 9.567, 12.302], [3.784, 10.035, 7.813], [9.432, 7.019, 6.192], [6.34, 7.835, 6.66], [4.393, 10.053, 12.334], [9.665, 4.89, 9.64], [6.606, 7.148, 9.69], [2.138, 6.242, 12.539], [8.34, 2.939, 5.085], [7.462, 1.465, 7.426], [4.74, 7.531, 12.73], [3.74, 0.636, 10.216], [4.423, 3.461, 11.782], [8.92, 5.508, 10.932], [3.758, 6.312, 12.218], [3.541, 6.37, 6.838], [8.438, 3.956, 7.169], [7.833, 0.072, 9.943], [2.795, 9.296, 5.515], [7.482, 2.896, 11.275], [5.598, 9.187, 6.095], [9.57, 10.074, 11.922], [0.24, 7.899, 5.649], [0.581, 9.815, 11.427], [7.774, 3.053, 22.897], [8.712, 9.617, 19.193], [1.764, 6.123, 20.989], [4.16, 10.021, 19.13], [7.774, 10.054, 22.897], [3.935, 1.299, 23.394], [1.155, 1.707, 20.972], [1.27, 6.548, 24.489], [7.818, 1.301, 24.854], [10.302, 6.55, 23.095], [10.301, 3.05, 23.097], [4.776, 1.517, 18.895], [2.565, 4.799, 24.865], [1.27, 3.048, 24.49], [2.06, 6.763, 19.252], [6.435, 0.315, 18.301], [9.108, 1.359, 21.305], [7.817, 4.801, 24.852], [6.525, 3.048, 24.484], [3.8, 8.081, 21.276], [9.188, 4.799, 23.381], [2.658, 2.926, 20.759], [5.322, 6.483, 20.694], [10.056, 10.2, 20.589], [0.124, 1.299, 24.91], [7.1, 5.693, 19.746], [7.901, 1.997, 16.349], [5.378, 1.298, 24.915], [3.491, 5.091, 21.057], [9.513, 0.232, 16.547], [1.271, 10.048, 24.49], [0.123, 4.8, 24.911], [2.524, 6.552, 22.908], [4.725, 6.899, 18.66], [10.099, 2.91, 20.198], [1.145, 5.708, 16.967], [8.382, 0.982, 18.19], [10.3, 10.048, 23.098], [1.338, 9.507, 20.045], [3.904, 1.267, 21.208], [5.048, 10.049, 23.102], [6.524, 6.548, 24.483], [2.565, 1.302, 24.866], [5.377, 8.298, 24.915], [5.811, 8.793, 18.4], [9.188, 1.299, 23.382], [3.225, 9.679, 14.953], [2.523, 3.053, 22.906], [7.775, 6.552, 22.896], [8.332, 7.512, 19.612], [6.446, 8.158, 20.308], [2.565, 8.301, 24.863], [3.937, 8.298, 23.392], [9.455, 8.277, 21.21], [3.006, 6.468, 17.56], [5.377, 4.798, 24.914], [7.817, 8.3, 24.851], [9.079, 4.43, 21.214], [3.054, 9.887, 20.774], [7.18, 3.835, 20.808], [0.123, 8.297, 24.912], [5.048, 3.048, 23.102], [7.365, 7.73, 17.839], [6.525, 10.047, 24.484], [9.188, 8.298, 23.381], [5.086, 9.041, 16.449], [5.638, 3.018, 19.71], [10.245, 1.148, 18.962], [5.049, 6.548, 23.1], [3.935, 4.798, 23.393], [2.523, 10.055, 22.907], [5.098, 3.62, 15.153], [4.543, 2.08, 16.936], [10.304, 5.272, 17.675], [8.191, 2.771, 19.197], [5.852, 4.88, 21.738], [8.925, 1.18, 15.438], [1.574, 0.72, 17.085], [10.052, 2.06, 14.914], [6.787, 4.973, 17.199], [3.721, 7.109, 15.591], [9.809, 6.322, 18.699], [3.999, 3.376, 16.166], [3.661, 8.627, 15.935], [2.897, 2.243, 18.921], [0.578, 4.33, 14.631], [2.617, 3.022, 15.624], [3.92, 4.584, 17.158], [5.669, 0.843, 14.805], [0.065, 3.924, 18.353], [8.133, 0.399, 14.427], [9.316, 5.11, 16.51], [1.104, 4.318, 20.729], [2.694, 8.547, 17.169]]}, "structure_after_r2SCAN": {"cell_angstrom": [10.5, 10.5, 30.0], "elements": "O O O O O O Si O Si Si Si O O O O O Si Si Si O O O O O O Si Si Si O O O Si O O O O Si O O O O Si O O O O Si Si O O Si Si O O Si O O O O O Si Si Si Si O O O Si O O O Si O O Hf O O Hf O Hf O O O Hf O Hf O O O O Hf O Hf Hf Hf Hf O O O O O O Hf O O O Hf O Hf O O O O Hf O O Hf Hf O O O Hf O O Hf O Hf O O O Hf Hf O O O Hf Hf O O O O Hf O O O P O O P Ba O Ba O O P P O Ba O O Ba O O O O O", "tags": "1011100110110100010100100110001000010111100100001000111100111110010101012111221222212211122121112112112221111211222212122112211221112212211122211111111111111111111111", "positions_angstrom": [[7.806, 2.64, 9.7], [5.072, 6.774, 6.383], [5.923, 5.676, 9.559], [8.156, 4.313, 11.685], [1.042, 8.308, 11.833], [7.881, 7.636, 6.046], [1.552, 8.604, 6.388], [5.728, 8.268, 10.474], [4.337, 5.313, 9.605], [4.148, 9.952, 6.22], [8.079, 0.02, 11.612], [3.743, 6.428, 10.61], [2.979, 3.093, 6.29], [3.545, 2.184, 12.301], [3.766, 5.393, 8.113], [9.77, 1.144, 8.477], [4.413, 2.364, 6.521], [5.434, 8.845, 11.953], [8.202, 1.289, 8.881], [4.009, 3.87, 10.264], [1.189, 4.68, 7.872], [5.832, 3.13, 6.213], [1.755, 0.299, 11.997], [2.469, 7.542, 7.252], [9.342, 5.638, 5.324], [0.997, 6.751, 11.501], [3.321, 0.654, 11.76], [9.357, 4.074, 5.771], [6.7, 7.83, 8.237], [0.802, 9.751, 7.252], [1.114, 6.493, 9.879], [0.252, 5.694, 8.733], [4.373, 0.968, 5.673], [9.897, 6.681, 7.732], [2.63, 5.498, 5.79], [7.996, 6.798, 10.485], [3.447, 0.871, 8.674], [8.045, 1.585, 12.068], [0.67, 9.85, 9.806], [5.955, 2.927, 11.669], [10.09, 6.049, 11.945], [7.42, 2.819, 6.493], [1.883, 1.278, 8.491], [4.34, 4.814, 12.66], [0.444, 3.66, 5.683], [4.423, 2.023, 8.11], [1.805, 4.212, 6.415], [0.62, 0.262, 8.491], [6.89, 9.577, 12.288], [3.784, 10.035, 7.813], [9.432, 7.019, 6.192], [6.34, 7.835, 6.66], [4.382, 10.047, 12.32], [9.656, 4.895, 9.621], [6.609, 7.151, 9.697], [2.167, 6.185, 12.512], [8.34, 2.939, 5.085], [7.462, 1.465, 7.426], [4.772, 7.528, 12.723], [3.739, 0.624, 10.209], [4.454, 3.441, 11.787], [8.922, 5.516, 10.927], [3.792, 6.295, 12.242], [3.541, 6.37, 6.838], [8.438, 3.956, 7.169], [7.832, 0.081, 9.943], [2.795, 9.296, 5.515], [7.503, 2.884, 11.276], [5.598, 9.187, 6.095], [9.587, 10.008, 11.863], [0.24, 7.899, 5.649], [0.611, 9.787, 11.413], [8.132, 2.507, 22.923], [8.997, 9.111, 19.212], [2.129, 5.595, 21.023], [4.516, 9.488, 19.169], [8.131, 9.508, 22.923], [4.293, 0.754, 23.42], [1.506, 1.213, 20.953], [1.628, 6.003, 24.515], [8.175, 0.756, 24.88], [10.66, 6.005, 23.121], [10.659, 2.504, 23.123], [5.119, 0.98, 18.932], [2.922, 4.253, 24.891], [1.628, 2.503, 24.516], [2.386, 6.228, 19.272], [6.738, -0.219, 18.154], [9.464, 0.831, 21.325], [8.175, 4.255, 24.878], [6.882, 2.502, 24.51], [4.127, 7.522, 21.294], [9.545, 4.254, 23.407], [3.029, 2.41, 20.788], [5.664, 5.92, 20.728], [10.367, 9.662, 20.604], [0.482, 0.753, 24.936], [7.432, 5.146, 19.785], [8.196, 1.6, 16.362], [5.735, 0.752, 24.941], [3.855, 4.563, 21.066], [9.795, -0.173, 16.475], [1.628, 9.502, 24.516], [0.481, 4.254, 24.937], [2.881, 6.006, 22.934], [5.041, 6.362, 18.665], [10.458, 2.387, 20.214], [1.475, 5.185, 17.004], [8.7, 0.46, 18.19], [10.658, 9.503, 23.124], [1.673, 8.994, 20.093], [4.237, 0.721, 21.23], [5.406, 9.503, 23.128], [6.882, 6.002, 24.509], [2.922, 0.756, 24.892], [5.735, 7.752, 24.941], [6.121, 8.232, 18.393], [9.545, 0.754, 23.408], [3.486, 9.272, 15.043], [2.88, 2.508, 22.932], [8.132, 6.007, 22.922], [8.636, 6.976, 19.628], [6.76, 7.62, 20.301], [2.923, 7.755, 24.889], [4.294, 7.753, 23.418], [9.789, 7.73, 21.207], [3.322, 5.984, 17.581], [5.735, 4.253, 24.94], [8.174, 7.754, 24.877], [9.427, 3.88, 21.234], [3.399, 9.338, 20.812], [7.529, 3.254, 20.898], [0.481, 7.752, 24.938], [5.406, 2.503, 23.128], [7.701, 7.217, 17.846], [6.882, 9.502, 24.51], [9.546, 7.753, 23.407], [5.354, 8.42, 16.427], [5.972, 2.44, 19.812], [10.556, 0.599, 18.971], [5.406, 6.002, 23.126], [4.293, 4.253, 23.419], [2.88, 9.509, 22.933], [5.223, 2.994, 14.958], [4.987, 1.724, 17.001], [10.624, 4.744, 17.685], [8.504, 2.223, 19.219], [6.212, 4.333, 21.783], [9.216, 0.834, 15.414], [1.87, 0.195, 17.17], [10.334, 1.718, 14.898], [7.173, 4.288, 17.318], [3.822, 6.657, 15.479], [10.111, 5.787, 18.697], [4.289, 2.871, 16.142], [3.89, 8.132, 15.938], [3.269, 1.734, 18.931], [1.017, 3.895, 14.71], [2.873, 2.428, 15.79], [4.274, 4.165, 17.009], [5.986, 0.279, 15.055], [0.369, 3.392, 18.358], [8.422, 0.109, 14.355], [9.665, 4.585, 16.5], [1.465, 3.802, 20.732], [2.991, 8.05, 17.22]]}, "run_times": ["melt and quench of 2 cells with the learned potential PET-MAD, 64 runs (166 atoms): 2,567 to 7,205 s each on 4 vCPUs (AMD EPYC, Intel Xeon).", "r²SCAN relaxation, 128 runs (166 atoms): 124 to 1,775 s each on 16 vCPUs (AMD EPYC, Intel Xeon).", "HSE06 single point, 4 runs (166 atoms): 391 to 830 s each on 16 vCPUs (AMD EPYC)."]}